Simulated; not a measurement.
{"formula": "AgBiSn2Te4", "space_group": "P2/m", "property": "band gap", "method": {"name": "HSE06, without phonons or spin–orbit coupling, but for the values that name the coupling", "program": "dft", "known_error": "In our tests HSE06 closed several narrow gaps, of up to 0.3 eV, and an optical one of 0.75 eV. A zero can also be false where the real crystal has a lower symmetry."}, "notes": ["The calculation keeps the crystal's symmetry, so it could miss a gap that needs orbitals or charges to order, or atoms to pair.", "The remaining notes are on the crystal's structure and ground state.", "r²SCAN+rVV10 puts Cu's and Ag's filled d levels too high, so such a compound's gap is typically 0.6 to 1.1 eV too narrow, and can close."], "structure": {"cell": {"a": 7.591, "b": 4.447, "c": 7.604, "beta": 109.39}, "sites": [["Ag", "1a", 0, 0, 0], ["Bi", "1f", 0, 0.5, 0.5], ["Sn", "1e", 0.5, 0.5, 0], ["Sn", "1g", 0.5, 0, 0.5], ["Te", "2m", 0.2454, 0, 0.76], ["Te", "2n", 0.2414, 0.5, 0.2392]], "relaxed_in": "r²SCAN+rVV10", "starting_structure": "a calculated one from the Alexandria database"}, "values": {"band_gap_eV": 0.0, "band_gap_with_spin_orbit_eV": 0.0}, "ground_state": {"method": "r²SCAN+rVV10", "program": "dft", "energy_above_hull_meV_per_atom": 38, "band_gap_eV": 0.0, "band_gap_with_spin_orbit_eV": 0.0, "magnetic_order": "none"}, "notes_on_the_results": {"notes": ["The valence and conduction bands overlap, by at least 0.29 eV.", "When HSE06 is made self-consistent with spin–orbit coupling, any gap is still under 0.05 eV.", "The remaining notes are on the crystal's structure and ground state.", "Spin–orbit coupling takes the ground state's density of states at the Fermi level from 0.12 to 0.19 per eV per atom."]}, "run_times": {"this_property": ["HSE06 single point with band energies (8 atoms, 54 k-points, bands at 9 k-points): 23 s on 16 vCPUs (AMD EPYC).", "HSE06 single point (8 atoms, 54 k-points): 17 s on 16 vCPUs (AMD EPYC).", "HSE06+SOC single point with band energies (8 atoms, 54 k-points, bands at 2 k-points): 1.8 min on 32 vCPUs (AMD EPYC).", "Together these used 68 vCPU-minutes."]}}